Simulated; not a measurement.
{"formula": "W0.381Mo0.619S2", "space_group": "P6_3/mmc", "property": "random alloy", "of": {"alloy": "W1-xMoxS2", "x": 0.619}, "method": {"name": "r²SCAN+rVV10 on a special quasirandom cell of 126 atoms, at 0 K and without the entropy of mixing; the gap is HSE06's without spin–orbit coupling, self-consistent on one k-point, plus what a dense mesh adds in the end members, and with degenerate band edges averaged", "program": "The DFT code, and icet 4.0 for the arrangement", "known_error": "In our tests on 150 semiconductors to which it gave 1 to 4 eV, HSE06 missed the measured gap by 0.3 eV on average, and was up to about 1 eV too narrow in ionic ones; in 15 alloys, mostly of tetrahedral semiconductors, its bowing was 0.2 eV off on average."}, "notes": ["A point with no name holds a band edge of an end member, and in the alloy may lie on a valley's slope.", "The distances are means over each shared site's 6 nearest atoms.", "The formation energy is relative to bcc W, bcc Mo and orthorhombic S₈.", "Our list of phases has no other structure of this formula, so none was compared.", "Coordinates of k are in the reciprocal axes of the conventional cell."], "structure": {"cell": {"a": 3.173, "c": 12.452}, "sites": [[{"W": 0.381, "Mo": 0.619}, "2c", "1/3", "2/3", 0.25], ["S", "4f", "1/3", "2/3", 0.6249]], "relaxed_in": "r²SCAN+rVV10", "starting_structure": "one between the relaxed WS2 and MoS2, both begun in the structure of WS2, which is a measured one from the Crystallography Open Database"}, "values": {"band_gap_eV": 1.5, "band_gap_with_spin_orbit_eV": 1.45, "gap_type": "indirect", "valence_top_at": "Γ", "conduction_bottom_at": "K", "least_direct_gap_at_the_points_calculated_eV": 2.17, "gaps_to_the_conduction_edge_at_other_points_eV": {"near k = (0.17, 0.17, 0)": 1.52}, "bowing_at_this_x_eV": 0.19, "bowing_with_spin_orbit_eV": 0.31, "end_members_gaps_in_this_structure_eV": {"WS2": 1.57, "MoS2": 1.47}, "mixing_energy_meV_per_atom": -1.6, "interaction_parameter_eV_per_shared_site": -0.02, "formation_energy_eV_per_atom": -0.964, "density_g_per_cm3": 5.92, "volume_Å3_per_atom": 18.09, "volume_above_vegards_law_percent": 0.0, "mean_nearest_neighbour_distances_Å": {"W–S": 2.4, "Mo–S": 2.41}}, "ground_state": {"method": "r²SCAN+rVV10", "program": "dft", "energy_above_hull_meV_per_atom": 0}, "notes_on_the_results": {"notes": ["The gap with spin–orbit coupling is HSE06's, less the 0.05 eV that the coupling takes from r²SCAN+rVV10's gap in this cell.", "The bowing is of the gap from Γ to K, which is 1.67 eV in WS2 and 1.47 in MoS2.", "The structure is the supercell's average, in WS2's symmetry, and the atoms lie up to 0.01 Å from its sites. A learned potential took the relaxation's first steps, and DFT finished it."]}, "run_times": {"this_property": ["r²SCAN+rVV10 single point, 5 runs (6 atoms): from 3 s (72 k-points) to 18 s (98 k-points, spin-polarised) on 4 vCPUs, summing to 55 s.", "r²SCAN+rVV10 relaxation, 4 runs (6 atoms): from 9 s (432 k-points, 4 steps) to 48 s (98 k-points, 11 steps) on 4 vCPUs (AMD EPYC), summing to 2.1 min.", "r²SCAN+rVV10 relaxation (126 atoms, 2×2×2 k-mesh, 6 steps): 13 min on 16 vCPUs (AMD EPYC).", "r²SCAN+rVV10 single point with band energies, 8 runs (6 atoms): from 6 s (98 k-points, bands at 8 k-points) to 11 s (98 k-points, bands at 21 k-points) on 4 vCPUs, summing to 63 s.", "r²SCAN+rVV10 single point with band energies (126 atoms, 1 k-point, bands at 5 k-points): 6.8 min on 16 vCPUs (AMD EPYC).", "r²SCAN+rVV10+SOC single point with band energies, 3 runs (6 atoms): from 15 s (72 k-points, bands at 10 k-points) to 31 s (21 k-points, bands at 3 k-points) on 4 vCPUs, summing to 76 s.", "r²SCAN+rVV10+SOC single point with band energies (126 atoms, 1 k-point, bands at 2 k-points): 13 min on 32 vCPUs (AMD EPYC).", "The learned potential PET-MAD, first guess at the structure, which DFT may not use (6 atoms): 11 s on 4 vCPUs (Intel Xeon).", "The learned potential PET-MAD, relaxations of the shaken end members, with the choice of their supercell (126 atoms): 30 s on 4 vCPUs (Intel Xeon).", "HSE06 single point with band energies, 4 runs (6 atoms, bands at 3 k-points): from 18 s to 28 s (both of those: 243 k-points) on 16 vCPUs (AMD EPYC), summing to 93 s.", "icet and the learned potential PET-MAD, search for a special quasirandom structure, and its relaxation to start DFT from (126 atoms): 37 s on 4 vCPUs (Intel Xeon).", "HSE06 single point with unfolded bands (126 atoms, 1 k-point, bands at 3 k-points): 13 min on 32 vCPUs (AMD EPYC).", "Together these used 21 vCPU-hours.", "Of these, the runs added for a random alloy's supercell used 20 vCPU-hours.", "Its runs, timed or not, include those on its pure end members."]}}